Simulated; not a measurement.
{"formula": "MgPd8Sn2", "space_group": "Immm", "property": "relaxed structure and formation energy", "method": {"name": "r²SCAN", "program": "dft", "known_error": "On alloys and other crystals with few anions or none in our tests, it missed measured formation enthalpies by 0.05 eV per atom and volumes by 1.5% on average. Its competing phases and elements may have used any of our builds. Put on one zero, their energies agreed within 0.13 meV per atom in nine of ten, but about one magnetic run in fifty ended in another state."}, "notes": ["A learned potential took the relaxation's first steps, and DFT finished it. No distortion of lower symmetry was looked for, except any that an order of spins or orbitals brings, so the crystal may be unstable against one.", "The values with spin–orbit coupling rest on a further run, with no atom moved. All the others leave it out.", "The hull is built from a list of measured and predicted phases of these elements, in the same method. Most of those were relaxed by a learned potential and then loosely by DFT, which in a few left the potential's cell as it was.", "In our tests the cohesive energies of 22 transition metals missed by 0.4 eV per atom on average, and a compound carries its elements' errors in proportion.", "The states at the Fermi level are averaged over about 0.1 eV.", "A label such as Pd1 counts that element's sites, in the structure's order.", "The formation energy is relative to hcp Mg, fcc Pd (ferromagnetic in r²SCAN, unlike the real metal; the moments lower that metal by about 10 meV per Pd atom) and grey Sn.", "Our list of phases has no other structure of this formula, so none was compared.", "r²SCAN puts grey tin, the reference for Sn, about 0.1 eV per atom too far below white tin, the metal (against the real difference in Mehl et al., arXiv:2010.07168). So a metal's formation energy can be about 0.1 eV too high for each Sn atom, as our fit to measured intermetallics also finds, with a wide scatter. That changes its energy above the hull only where elemental Sn is a competing phase."], "values": {"formation_energy_eV_per_atom": -0.488, "energy_above_hull_meV_per_atom": 38, "cohesive_energy_eV_per_atom": 4.22, "band_gap_eV": 0.0, "states_at_fermi_level_per_eV_per_atom": 0.32, "unenhanced_sommerfeld_coefficient_mJ_per_K2_per_mol_of_atoms": 0.76, "density_g_per_cm3": 10.19, "volume_Å3_per_atom": 16.49, "magnetic_order": "none", "formation_energy_with_spin_orbit_eV_per_atom": -0.483, "band_gap_with_spin_orbit_eV": 0.0, "states_at_fermi_level_with_spin_orbit_per_eV_per_atom": 0.33, "dimensions_of_bonding": 3, "is_polar": false, "nearest_neighbours_Å": {"Pd–Sn": 2.68, "Mg–Pd": 2.74}, "neighbours": {"Mg": "12 Pd (4 at 2.74, 4 at 2.76 and 4 at 2.94 Å) [cuboctahedron]", "Pd1": "2 Sn at 2.68 Å, 7 Pd (2 at 2.77, 4 at 2.85 and 1 at 3.07 Å) and 2 Mg at 2.94 Å", "Pd2": "2 Mg at 2.76 Å, 8 Pd (2 at 2.77 and 6 at 2.84 Å) and 2 Sn at 2.90 Å [cuboctahedron]", "Pd3": "3 Sn (2 at 2.69 and 1 at 2.71 Å), 1 Mg at 2.74 Å and 8 Pd (7 at 2.84 to 3.00 and 1 at 3.38 Å)", "Sn": "10 Pd at 2.68 to 2.90 Å"}, "shortest_distances_of_other_pairs_Å": {"Mg–Sn": 3.84}, "lowest_mixture_of_other_formulas": [{"formula": "Pd3Sn", "space_group": "Pm-3m", "share_of_atoms": 0.636, "formation_energy_eV_per_atom": -0.5, "structure_is_from": "the Materials Project"}, {"formula": "MgPd3", "space_group": "I4/mmm", "share_of_atoms": 0.182, "formation_energy_eV_per_atom": -0.471, "structure_is_from": "the Materials Project"}, {"formula": "Mg2Pd5Sn", "space_group": "Pbam", "share_of_atoms": 0.182, "formation_energy_eV_per_atom": -0.673, "structure_is_from": "Alexandria"}], "energy_above_that_mixture_meV_per_atom": 38}, "structure": {"cell": {"a": 4.144, "b": 7.244, "c": 12.082}, "sites": [["Mg", "2a", 0, 0, 0], ["Pd", "4h", 0, 0.2122, 0.5], ["Pd", "4j", 0.5, 0, 0.1504], ["Pd", "8l", 0, 0.2667, 0.1609], ["Sn", "4i", 0, 0, 0.318]], "relaxed_in": "r²SCAN", "before_relaxation": {"source": "a calculated one from the Alexandria database", "space_group": "Immm", "cell": {"a": 4.183, "b": 7.275, "c": 12.245}, "sites": [["Mg", "2a", 0, 0, 0], ["Pd", "4h", 0, 0.2119, 0.5], ["Pd", "4j", 0.5, 0, 0.1506], ["Pd", "8l", 0, 0.2671, 0.1607], ["Sn", "4i", 0, 0, 0.318]]}}, "notes_on_the_results": {"notes": ["The relaxed crystal is itself among the listed phases, one from Alexandria.", "No lower state came from starting with parallel spins."]}, "run_times": {"relaxation_and_ground_state": ["The learned potential PET-MAD, first guess at the structure, which DFT may not use (11 atoms): 15 s on 4 vCPUs (AMD EPYC).", "r²SCAN single point, 5 runs (11 atoms): from 13 s (48 k-points, spin-polarised) to 68 s (480 k-points) on 4 vCPUs, summing to 2.3 min.", "r²SCAN relaxation (11 atoms, 225 k-points, 6 steps): 48 s on 4 vCPUs (Intel Xeon 6975P-C).", "r²SCAN relaxation (11 atoms, 480 k-points, 5 steps): 4 s on one H100 GPU.", "r²SCAN single point with band energies (11 atoms, 240 k-points, bands at 192 k-points): 82 s on 4 vCPUs (Intel Xeon Platinum 8175M).", "r²SCAN single point with density of states (11 atoms, 135 k-points, 1,080-point k-mesh for the density of states): 24 s on 4 vCPUs (AMD EPYC 9R45).", "r²SCAN+SOC single point with density of states (11 atoms, 135 k-points, 1,080-point k-mesh for the density of states): 2.4 min on 4 vCPUs (Intel Xeon 6975P-C).", "Together these used 30 vCPU-minutes and 4 s of an H100."]}}